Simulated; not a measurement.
{"material": "amorphous SiO₂/largely crystalline HfO₂ with an oxide layer of 75% Tl and 25% Sc", "family": "dipole layers between amorphous silica and largely crystalline hafnia", "design": {"dopant": "Sc", "codopant": "Tl", "share": 75}, "added_cations_1e14_per_cm2": {"Sc": 1.81, "Tl": 5.44}, "method": "Learned potentials made this structure. NEP89 quenched the two films, and PET-MAD relaxed them, and then, with every mass set to 25 u, melted the middle of the stack at 5000 K, held it at 3200 K for 4.5 ps, cooled it to 1400 K in 9 ps and then to 100 K, and relaxed it. r²SCAN at 500 eV (PAW, Γ point, dipole correction) then relaxed it for up to 12 steps, towards 0.12 eV/Å. Atoms tagged 0 stayed where the potentials put them, and those tagged 2 moved as one body. The undoped stacks' and crystalline oxides' values were calculated beforehand in the DFT code, with the same PAW files. A threshold shift is the vacuum step of a blank, which is the same stack with a layer of HfO₂, less this stack's.", "check_against_measurements": "This method missed its check: for six elements, differences between mean shifts were 0.32 V off, where 0.25 was allowed and predicting no change gives 0.44. That supports a large change's direction, and not its size. The other quantities are unchecked. Measured with Sc alone, in other stacks: −0.05 V for a whole film of its oxide, with fixed charge taken out (Adachi et al., ECS Transactions 11(4), 157, 2007). No measured shift was compared for Tl.", "limits": "There is no silicon channel, gate metal or fixed charge, and the layer was put at the interface by hand. The potentials have no explicit long-range electrostatics. PET-MAD's energies favour large dipoles more than r²SCAN's do, so it probably exaggerates differences between layers. The slab's free faces can set its gap. The melt's height is fixed by an assumed volume for each oxide, which the added thickness mostly repeats.", "note": "This is one small glass. Its step scatters from glass to glass by 0.6 to 1.2 V, depending on the layer, so only the mean of many is a prediction. A state's shares are as the DFT code divides it among the atoms, and another division would give other shares.", "zero_of_the_shifts": "The blank only adds HfO₂ to HfO₂, which should shift nothing, yet its vacuum step lies 0.26 ± 0.05 V from that of the stack with no layer, for an unknown cause. So the zero of these shifts is unsure by about that much, and those from the blank were mostly more negative than the measured ones.", "threshold_shift_of_all_cells_V": {"mean": -1.043, "standard_error": 0.072, "cells": 125, "mean_from_the_stack_with_no_layer": -0.776}, "r2SCAN": {"vacuum_step_hafnia_less_silica_eV": -0.473, "slab_gap_eV": 2.742, "highest_filled_state_shares": {"O": 0.54, "Si": 0.02, "Hf": 0.03, "Tl": 0.42, "Sc": 0.0}, "lowest_empty_state_shares": {"O": 0.32, "Si": 0.01, "Hf": 0.19, "Tl": 0.47, "Sc": 0.01}, "threshold_shift_V": -0.988, "largest_force_left_eV_per_angstrom": 0.103, "dopants": {"Sc": {"effective_coordination_number": 4.52, "oxygen_bond_angstrom": 2.071, "share_of_its_oxygens_on_Si": 0.45, "share_of_its_oxygens_on_Hf": 0.55}, "Tl": {"effective_coordination_number": 4.01, "oxygen_bond_angstrom": 2.644, "share_of_its_oxygens_on_Si": 0.68, "share_of_its_oxygens_on_Hf": 0.36}}, "Si_O_Si_bridges": 43, "oxygens_on_one_Si": 10, "O_O_bonds": 0}, "structure_from_the_learned_potentials": {"cell_angstrom": [10.5, 10.5, 29.0], "elements": "O Si O O O O O O O O O O O Si Si Si O O Si Si O O O O Si Si O Si Si O Si O Si O O O O Si O Si Si O O O Si O O O O O Si O O O O O O O Si O Si O Si O O Si Si Si Si O O O Hf O O Hf Hf O O O O O O O O O O O O Hf O O O Hf O Hf O O O O O O Hf O Hf O O Hf Hf Hf O O Hf O O O Hf Hf O O O O Hf O Hf Hf O Hf O Hf O Hf O O Hf Hf O O O Hf O O O Hf O O Tl O Tl Sc O Tl Tl Tl O O Sc Tl", "tags": "01100111000100001100110111110001100100111000001010010110000111100011001111121122222111212221111211212221112211212222112211212122112221122211121211111111111111", "positions_angstrom": [[9.02, 7.674, 6.138], [3.747, 6.444, 13.954], [3.316, 7.837, 10.794], [6.569, 7.898, 8.747], [5.704, 0.952, 7.789], [2.213, 9.716, 12.3], [6.701, 6.329, 12.631], [0.214, 3.315, 12.228], [7.184, 9.766, 6.2], [5.627, 4.313, 5.572], [6.888, 3.154, 7.456], [9.552, 5.774, 12.084], [9.786, 10.264, 6.097], [10.114, 6.482, 6.476], [3.222, 9.884, 6.418], [6.782, 3.162, 5.828], [4.995, 6.233, 14.95], [0.446, 1.349, 16.142], [4.653, 4.762, 6.837], [9.652, 3.538, 6.112], [5.501, 5.88, 10.333], [1.65, 9.423, 9.658], [3.261, 10.345, 7.97], [5.957, 2.721, 9.811], [5.571, 5.512, 11.945], [2.005, 7.88, 9.81], [2.348, 1.456, 10.195], [0.768, 9.565, 13.087], [9.175, 4.836, 8.734], [6.327, 1.685, 5.337], [5.993, 0.391, 6.265], [7.119, 9.871, 10.369], [3.574, 8.825, 12.08], [0.166, 2.249, 5.971], [3.303, 5.57, 6.413], [10.44, 8.194, 12.732], [5.41, 5.811, 7.803], [2.508, 6.942, 6.83], [4.833, 9.799, 11.786], [6.633, 2.835, 11.292], [7.835, 8.72, 9.493], [2.224, 7.022, 8.422], [3.272, 8.268, 6.337], [9.987, 6.098, 8.068], [8.67, 9.215, 6.628], [1.891, 0.118, 5.796], [8.786, 7.852, 10.528], [4.352, 3.371, 7.674], [6.525, 1.368, 11.941], [10.084, 5.055, 5.665], [0.534, 0.724, 6.5], [10.031, 4.383, 9.997], [1.067, 7.062, 6.118], [1.127, 9.806, 14.671], [8.142, 3.429, 11.459], [8.748, 9.251, 8.25], [8.274, 3.358, 5.256], [9.363, 3.619, 7.695], [5.638, 2.512, 8.262], [5.681, 3.862, 12.078], [6.432, 10.222, 11.813], [3.712, 8.004, 13.464], [9.978, 7.238, 11.467], [4.597, 10.316, 5.697], [0.81, 0.624, 8.129], [6.348, 6.304, 9.003], [9.586, 4.21, 11.543], [1.687, 0.795, 15.271], [2.168, 0.381, 9.019], [7.698, 5.417, 8.998], [7.178, 9.659, 13.088], [0.822, 7.056, 10.569], [9.02, 10.139, 19.488], [3.929, 3.728, 16.069], [7.312, 8.792, 20.061], [1.976, 0.756, 23.311], [1.917, 10.042, 19.585], [2.171, 8.745, 18.073], [3.725, 7.155, 23.743], [3.724, 9.962, 23.684], [7.223, 9.964, 23.691], [7.226, 1.905, 23.742], [3.725, 4.712, 23.689], [7.205, 0.77, 19.935], [2.136, 5.891, 17.947], [3.658, 6.06, 20.035], [8.965, 4.759, 21.735], [2.076, 1.654, 13.905], [8.974, 7.48, 21.927], [8.974, 0.758, 23.314], [5.474, 10.007, 21.73], [2.083, 3.195, 18.018], [3.022, 0.86, 16.205], [5.475, 10.127, 19.49], [0.171, 8.998, 20.116], [1.975, 6.007, 23.316], [7.009, 6.024, 19.704], [7.248, 6.189, 16.782], [8.964, 10.008, 21.729], [8.864, 1.157, 17.993], [7.223, 4.715, 23.697], [5.474, 4.759, 21.734], [5.476, 0.757, 23.315], [4.029, 5.637, 12.549], [5.389, 4.841, 19.634], [3.746, 8.816, 20.144], [3.725, 1.903, 23.741], [0.226, 3.343, 22.215], [0.042, 2.41, 17.785], [2.165, 4.608, 19.591], [1.973, 4.754, 21.733], [7.159, 3.527, 20.115], [3.727, 8.593, 22.212], [1.976, 2.228, 21.924], [5.475, 7.48, 21.93], [1.972, 10.003, 21.728], [3.651, 7.501, 18.594], [8.841, 4.897, 19.605], [0.223, 9.962, 23.681], [0.226, 7.155, 23.741], [5.715, 0.976, 17.853], [3.62, 0.692, 19.254], [0.226, 8.592, 22.211], [2.426, 5.939, 14.738], [7.225, 3.348, 22.218], [7.228, 2.176, 18.531], [7.226, 7.156, 23.744], [3.726, 3.344, 22.215], [0.223, 3.913, 19.926], [5.658, 5.068, 16.397], [0.227, 1.904, 23.74], [8.974, 6.009, 23.319], [5.477, 2.23, 21.929], [4.803, 5.936, 17.864], [7.486, 7.512, 18.356], [5.476, 6.008, 23.319], [8.975, 2.232, 21.927], [0.224, 4.713, 23.686], [0.547, 0.941, 19.162], [2.165, 4.697, 16.323], [3.794, 3.486, 20.036], [1.975, 7.477, 21.926], [0.337, 4.033, 16.274], [7.225, 8.597, 22.215], [10.429, 0.333, 12.532], [8.784, 3.626, 18.013], [2.727, 4.52, 10.214], [8.707, 9.015, 17.881], [7.667, 7.598, 14.277], [3.891, 1.972, 17.693], [5.792, 3.6, 17.923], [8.768, 4.417, 15.364], [0.178, 7.745, 16.799], [8.439, 0.772, 14.388], [5.459, 8.493, 18.224], [9.307, 6.526, 18.718], [1.3, 1.669, 12.05], [4.578, 1.851, 14.329]]}, "structure_after_r2SCAN": {"cell_angstrom": [10.5, 10.5, 29.0], "elements": "O Si O O O O O O O O O O O Si Si Si O O Si Si O O O O Si Si O Si Si O Si O Si O O O O Si O Si Si O O O Si O O O O O Si O O O O O O O Si O Si O Si O O Si Si Si Si O O O Hf O O Hf Hf O O O O O O O O O O O O Hf O O O Hf O Hf O O O O O O Hf O Hf O O Hf Hf Hf O O Hf O O O Hf Hf O O O O Hf O Hf Hf O Hf O Hf O Hf O O Hf Hf O O O Hf O O O Hf O O Tl O Tl Sc O Tl Tl Tl O O Sc Tl", "tags": "01100111000100001100110111110001100100111000001010010110000111100011001111121122222111212221111211212221112211212222112211212122112221122211121211111111111111", "positions_angstrom": [[9.02, 7.674, 6.138], [3.594, 6.389, 13.843], [3.312, 7.847, 10.746], [6.569, 7.898, 8.747], [5.704, 0.952, 7.789], [2.174, 9.715, 12.231], [6.58, 6.393, 12.612], [0.214, 3.303, 12.214], [7.184, 9.766, 6.2], [5.627, 4.313, 5.572], [6.888, 3.154, 7.456], [9.522, 5.758, 12.054], [9.786, 10.264, 6.097], [10.114, 6.482, 6.476], [3.222, 9.884, 6.418], [6.782, 3.162, 5.828], [4.806, 6.167, 14.871], [0.376, 1.25, 16.032], [4.653, 4.762, 6.837], [9.652, 3.538, 6.112], [5.487, 5.858, 10.303], [1.625, 9.423, 9.633], [3.261, 10.345, 7.97], [5.951, 2.726, 9.809], [5.512, 5.51, 11.912], [1.988, 7.883, 9.795], [2.358, 1.455, 10.188], [0.743, 9.539, 13.042], [9.175, 4.836, 8.734], [6.327, 1.685, 5.337], [5.993, 0.391, 6.265], [7.11, 9.869, 10.368], [3.539, 8.821, 12.043], [0.166, 2.249, 5.971], [3.303, 5.57, 6.413], [10.416, 8.174, 12.692], [5.41, 5.811, 7.803], [2.508, 6.942, 6.83], [4.807, 9.786, 11.775], [6.614, 2.829, 11.298], [7.827, 8.725, 9.491], [2.224, 7.022, 8.422], [3.272, 8.268, 6.337], [9.987, 6.098, 8.068], [8.67, 9.215, 6.628], [1.891, 0.118, 5.796], [8.766, 7.832, 10.508], [4.352, 3.371, 7.674], [6.488, 1.358, 11.927], [10.084, 5.055, 5.665], [0.534, 0.724, 6.5], [10.02, 4.367, 9.994], [1.067, 7.062, 6.118], [1.129, 9.716, 14.618], [8.133, 3.404, 11.448], [8.748, 9.251, 8.25], [8.274, 3.358, 5.256], [9.363, 3.619, 7.695], [5.638, 2.512, 8.262], [5.684, 3.872, 12.088], [6.406, 10.213, 11.808], [3.597, 7.966, 13.406], [9.961, 7.217, 11.439], [4.597, 10.316, 5.697], [0.81, 0.624, 8.129], [6.348, 6.304, 9.003], [9.573, 4.187, 11.541], [1.65, 0.704, 15.221], [2.168, 0.381, 9.019], [7.698, 5.417, 8.998], [7.138, 9.635, 13.08], [0.808, 7.045, 10.542], [8.899, 9.967, 19.287], [3.796, 3.634, 15.854], [7.186, 8.622, 19.847], [1.843, 0.577, 23.096], [1.792, 9.88, 19.383], [2.062, 8.61, 17.849], [3.592, 6.976, 23.528], [3.592, 9.783, 23.468], [7.09, 9.784, 23.476], [7.094, 1.726, 23.526], [3.592, 4.533, 23.474], [7.08, 0.603, 19.746], [2.035, 5.753, 17.72], [3.524, 5.903, 19.833], [8.832, 4.58, 21.52], [2.058, 1.581, 13.874], [8.841, 7.301, 21.712], [8.841, 0.579, 23.098], [5.341, 9.828, 21.515], [1.958, 3.082, 17.809], [2.963, 0.743, 16.168], [5.354, 9.951, 19.294], [0.048, 8.83, 19.894], [1.842, 5.828, 23.1], [6.885, 5.866, 19.497], [7.132, 6.018, 16.569], [8.831, 9.828, 21.514], [8.763, 1.015, 17.835], [7.09, 4.535, 23.482], [5.341, 4.579, 21.519], [5.343, 0.578, 23.1], [3.939, 5.605, 12.436], [5.265, 4.692, 19.434], [3.617, 8.639, 19.928], [3.592, 1.724, 23.526], [0.093, 3.164, 22.0], [-0.087, 2.31, 17.669], [2.043, 4.475, 19.375], [1.84, 4.575, 21.518], [7.024, 3.364, 19.906], [3.594, 8.413, 21.997], [1.843, 2.049, 21.709], [5.342, 7.3, 21.715], [1.84, 9.824, 21.513], [3.527, 7.35, 18.369], [8.698, 4.748, 19.399], [0.09, 9.783, 23.466], [0.093, 6.976, 23.526], [5.576, 0.816, 17.69], [3.508, 0.546, 19.143], [0.093, 8.412, 21.996], [2.241, 5.847, 14.536], [7.092, 3.169, 22.003], [7.099, 2.002, 18.344], [7.094, 6.977, 23.529], [3.593, 3.164, 22.0], [0.087, 3.742, 19.666], [5.516, 4.914, 16.208], [0.094, 1.724, 23.525], [8.841, 5.83, 23.103], [5.344, 2.051, 21.714], [4.713, 5.785, 17.696], [7.359, 7.354, 18.146], [5.343, 5.829, 23.104], [8.842, 2.052, 21.712], [0.091, 4.534, 23.471], [0.451, 0.806, 18.989], [2.017, 4.562, 16.106], [3.664, 3.318, 19.779], [1.842, 7.298, 21.711], [0.178, 3.926, 16.109], [7.092, 8.418, 22.0], [10.404, 0.319, 12.519], [8.617, 3.49, 17.794], [2.606, 4.5, 10.199], [8.567, 8.866, 17.667], [7.69, 7.563, 14.232], [3.778, 1.895, 17.682], [5.648, 3.43, 17.724], [8.622, 4.277, 15.234], [0.079, 7.598, 16.601], [8.425, 0.709, 14.411], [5.338, 8.336, 18.009], [9.181, 6.366, 18.51], [1.294, 1.636, 12.041], [4.583, 1.647, 14.401]]}, "run_times": ["melt and quench of 2 cells with the learned potential PET-MAD, 64 runs (158 atoms): 2,250 to 5,019 s each on 4 vCPUs (AMD EPYC, Intel Xeon).", "r²SCAN relaxation, 125 runs (158 atoms): 89 to 966 s each on 16 vCPUs (AMD EPYC, Intel Xeon).", "HSE06 single point, 4 runs (158 atoms): 521 to 695 s each on 16 vCPUs (AMD EPYC, Intel Xeon)."]}